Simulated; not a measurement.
{"formula": "MgFe6Al6", "space_group": "Immm", "property": "magnetic ground state among collinear orders", "method": {"name": "r²SCAN", "program": "dft", "known_error": "On metals of V to Ni other than oxides and halides in our tests, it told rightly whether a magnet has a net moment or is an antiferromagnet in 82 of 96, made strong magnets' net moments 14% too large on average, and gave moments to 13 of 22 that have no magnetic order. Its competing phases and elements may have used any of our builds. Put on one zero, their energies agreed within 0.13 meV per atom in nine of ten, but about one magnetic run in fifty ended in another state."}, "notes": ["The moments are spins alone, and a site's is that within a sphere whose radius is about 0.4 of its atom's shortest bond.", "A label such as Fe1 counts that element's sites, in the structure's order.", "r²SCAN puts the magnetic metals Cr, Fe and Co too low in energy beside many of their compounds, so one that has been made can seem unstable, most of all where that element is among its competing phases.", "Plain r²SCAN's moments in the antiferromagnetic metals that we tested were about right where the measured ones are large, but 1 to 2 μB too high where those are about 2 μB or less. Plain r²SCAN also gives moments, small or large, to many metals that have no magnetic order."], "caution": "Some of these results are doubtful; see the notes after them.", "values": {"magnetic_order": "antiferromagnetic", "kind_of_order_is_decided_in_this_method": true, "net_moment_μB_per_formula_unit": 0.0, "site_moments_μB": {"Fe1": [2.33, -2.33], "Fe2": [2.27, -2.27], "Al1": [0.1, -0.1]}, "list_of_orders": [{"order": "the ground state's order (spins opposed in none of the Fe2–Fe2 pairs at 2.47 Å, none of the Fe1–Fe2 pairs at 2.47 Å, all of the Fe1–Fe1 pairs at 4.12 Å, all of the Fe2–Fe2 pairs at 4.23 Å and none at 4.28 Å)", "energy_meV_per_magnetic_atom": -6.5}, {"order": "parallel spins", "energy_meV_per_magnetic_atom": 0}, {"order": "spins opposed in half of the Fe2–Fe2 pairs at 2.47 Å, 1/4 of the Fe1–Fe2 pairs at 2.47 Å, all of the Fe1–Fe1 pairs at 4.12 Å, all of the Fe2–Fe2 pairs at 4.23 Å and half at 4.28 Å", "energy_meV_per_magnetic_atom": 98}, {"order": "spins opposed in all of the Fe2–Fe2 pairs at 2.47 Å, half of the Fe1–Fe2 pairs at 2.47 Å, none of the Fe1–Fe1 pairs at 4.12 Å, all of the Fe2–Fe2 pairs at 4.23 Å and all at 4.28 Å", "energy_meV_per_magnetic_atom": 242}]}, "structure": {"cell": {"a": 4.953, "b": 8.467, "c": 8.572}, "sites": [["Mg", "2a", 0, 0, 0], ["Fe", "4h", 0, 0.2586, 0.5], ["Fe", "8k", 0.25, 0.25, 0.25], ["Al", "4g", 0, 0.3287, 0], ["Al", "4i", 0, 0, 0.343], ["Al", "4j", 0.5, 0, 0.1844]], "relaxed_in": "r²SCAN", "starting_structure": "a calculated one from the Alexandria database"}, "ground_state": {"method": "r²SCAN", "program": "dft", "energy_above_hull_meV_per_atom": 15}, "notes_on_the_results": {"notes": ["By their coarse meshes of k-points, the list's energies can be several meV off.", "Spins are parallel out to 2.48 Å, and opposed in all of the Fe1–Fe1 pairs at 4.09 Å and in all of the Fe2–Fe2 pairs at 4.23 Å. The spins form alternating (010) layers, 4.2 Å apart.", "This is the lowest state found from 24 collinear starts. The list's distances and energies, per Fe, are from rougher runs with fewer k-points, on the structure relaxed from parallel spins. With the two compared states relaxed and with the full k-points, this state lies 7.0 meV per Fe below parallel spins. The list leaves out further states, from +103 up."]}}